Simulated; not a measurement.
{"formula": "CaLaCo4Si2", "space_group": "P-6m2", "property": "relaxed structure and formation energy", "method": {"name": "r²SCAN", "program": "dft", "known_error": "On magnetic metals in our tests, it missed measured formation enthalpies by 0.08 eV per atom and volumes by 2% on average. Its competing phases and elements may have used any of our builds. Put on one zero, their energies agreed within 0.13 meV per atom in nine of ten, but about one magnetic run in fifty ended in another state."}, "notes": ["A learned potential took the relaxation's first steps, and DFT finished it. No distortion of lower symmetry was looked for, except any that an order of spins or orbitals brings, so the crystal may be unstable against one.", "The hull is built from a list of measured and predicted phases of these elements, in the same method. Most of those were relaxed by a learned potential and then loosely by DFT, which in a few left the potential's cell as it was.", "In our tests the cohesive energies of 22 transition metals missed by 0.4 eV per atom on average, and a compound carries its elements' errors in proportion.", "The states at the Fermi level are averaged over about 0.1 eV.", "A label such as Co1 counts that element's sites, in the structure's order.", "Our list of phases has no other structure of this formula, so none was compared.", "r²SCAN puts the magnetic metals Cr, Fe and Co too low in energy beside many of their compounds, so one that has been made can seem unstable, most of all where that element is among its competing phases. In our tests, the formation energies of CoSb, Co₂P, Zr₂Co, HfCo₂, FeGe, FeSi and Cr₃Si lay about 0.1 to 0.2 eV per atom above measured ones, but those of Pt's alloys with Cr or Fe (CrPt₃, FePt, FePt₃ and Fe₃Pt) lay about as far below.", "r²SCAN can give a metal moments that are too large, or that the real one lacks, and can choose the wrong order."], "caution": "Some of these results are doubtful; see the notes after them.", "values": {"formation_energy_eV_per_atom": -0.344, "energy_above_hull_meV_per_atom": 82, "cohesive_energy_eV_per_atom": 4.63, "band_gap_eV": 0.0, "states_at_fermi_level_per_eV_per_atom": 0.59, "unenhanced_sommerfeld_coefficient_mJ_per_K2_per_mol_of_atoms": 1.39, "density_g_per_cm3": 5.34, "volume_Å3_per_atom": 18.31, "magnetic_order": "antiferromagnetic", "kind_of_order_is_decided_in_this_method": false, "net_moment_μB_per_formula_unit": 0.0, "dimensions_of_bonding": 3, "is_polar": false, "nearest_neighbours_Å": {"Co–Si": 2.34, "Ca–Co": 2.74, "La–Co": 2.85}, "neighbours": {"Ca": "8 Co (2 at 2.74 and 6 at 3.29 Å, the nearest two 180° apart) and 6 Si at 3.52 Å", "La": "8 Co (2 at 2.85 and 6 at 3.37 Å, the nearest two 180° apart) and 6 Si at 3.45 Å", "Co1": "3 Si at 2.34 Å, 3 Co at 2.37 Å, 1 Ca at 2.74 Å and 3 La at 3.37 Å", "Co2": "3 Si at 2.36 Å, 3 Co at 2.37 Å, 1 La at 2.85 Å and 3 Ca at 3.29 Å", "Si": "6 Co (3 at 2.34 and 3 at 2.36 Å), 3 La at 3.45 Å and 3 Ca at 3.52 Å [distorted icosahedron]"}, "lowest_mixture_of_other_formulas": [{"formula": "LaCo2Si2", "space_group": "I4/mmm", "share_of_atoms": 0.312, "formation_energy_eV_per_atom": -0.653, "structure_is_from": "the Materials Project"}, {"formula": "Co", "share_of_atoms": 0.312}, {"formula": "Ca2Si", "space_group": "Pnma", "share_of_atoms": 0.188, "formation_energy_eV_per_atom": -0.544, "structure_is_from": "the Materials Project"}, {"formula": "LaCoSi", "space_group": "P4/nmm", "share_of_atoms": 0.188, "formation_energy_eV_per_atom": -0.642, "structure_is_from": "the Materials Project"}], "energy_above_that_mixture_meV_per_atom": 82}, "structure": {"cell": {"a": 4.046, "c": 10.33}, "sites": [["Ca", "1a", 0, 0, 0], ["La", "1d", "1/3", "2/3", 0.5], ["Co", "2g", 0, 0, 0.2653], ["Co", "2h", "1/3", "2/3", 0.2239], ["Si", "2i", "2/3", "1/3", 0.2543]], "relaxed_in": "r²SCAN", "before_relaxation": {"source": "a calculated one from the Open Quantum Materials Database", "space_group": "P-6m2", "cell": {"a": 4.003, "c": 9.912}, "sites": [["Ca", "1a", 0, 0, 0], ["La", "1d", "1/3", "2/3", 0.5], ["Co", "2g", 0, 0, 0.2809], ["Co", "2h", "1/3", "2/3", 0.2152], ["Si", "2i", "2/3", "1/3", 0.2476]]}}, "notes_on_the_results": {"notes": ["The formation energy is relative to fcc Ca, double hcp La, ferromagnetic fcc Co (lower in r²SCAN than its usual form) and diamond Si.", "The magnetic order is undecided, since the lowest states are too close to rank with confidence."]}, "run_times": {"relaxation_and_ground_state": ["The learned potential PET-OMat, first guess at the structure, which DFT may not use (8 atoms): 7 s on 4 vCPUs (Intel Xeon).", "r²SCAN single point, 15 runs: from 8 s (8 atoms, 324 k-points, light settings) to 37 s (8 atoms, 864 k-points, spin-polarised) on 4 vCPUs (AMD EPYC), summing to 5.3 min.", "r²SCAN single point, 9 runs (spin-polarised): from 18 s (16 atoms, 200 k-points, light settings) to 2.5 min (32 atoms, 144 k-points, light settings) on 16 vCPUs, summing to 6.2 min.", "r²SCAN relaxation, 4 runs (spin-polarised): from 18 s (8 atoms, 720 k-points, 4 steps) to 29 s (8 atoms, 864 k-points, 4 steps) on 16 vCPUs, summing to 96 s.", "r²SCAN single point (8 atoms, 324 k-points, spin-polarised, light settings): 53 s on 4 vCPUs (AMD EPYC).", "r²SCAN single point with band energies (16 atoms, 432 k-points, bands at 96 k-points, spin-polarised): 40 s on 16 vCPUs (AMD EPYC).", "Together these used 2.7 vCPU-hours."]}}